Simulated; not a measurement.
{"formula": "BaRhIn3", "space_group": "Pnma", "property": "relaxed structure and formation energy", "method": {"name": "r²SCAN", "program": "dft", "known_error": "On alloys and other crystals with few anions or none in our tests, it missed measured formation enthalpies by 0.05 eV per atom and volumes by 1.5% on average. Its competing phases and elements may have used any of our builds. Put on one zero, their energies agreed within 0.13 meV per atom in nine of ten, but about one magnetic run in fifty ended in another state."}, "notes": ["A learned potential took the relaxation's first steps, and DFT finished it. No distortion of lower symmetry was looked for, except any that an order of spins or orbitals brings, so the crystal may be unstable against one.", "The hull is built from a list of measured and predicted phases of these elements, in the same method. Most of those were relaxed by a learned potential and then loosely by DFT, which in a few left the potential's cell as it was.", "In our tests the cohesive energies of 22 transition metals missed by 0.4 eV per atom on average, and a compound carries its elements' errors in proportion.", "The states at the Fermi level are averaged over about 0.1 eV.", "A label such as In1 counts that element's sites, in the structure's order.", "The formation energy is relative to bcc Ba, fcc Rh and tetragonal In.", "Our list of phases has no other structure of this formula, so none was compared."], "structure": {"cell": {"a": 9.206, "b": 4.598, "c": 12.215}, "sites": [["Ba", "4c", 0.1809, 0.25, 0.0022], ["Rh", "4c", 0.1093, 0.25, 0.3566], ["In", "4c", 0.0543, 0.25, 0.5788], ["In", "4c", 0.3607, 0.25, 0.7229], ["In", "4c", 0.3791, 0.25, 0.2729]], "relaxed_in": "r²SCAN", "before_relaxation": {"source": "a calculated one from the Alexandria database", "space_group": "Pnma", "cell": {"a": 9.292, "b": 4.646, "c": 12.254}, "sites": [["Ba", "4c", 0.1829, 0.25, 0.0026], ["Rh", "4c", 0.1072, 0.25, 0.3561], ["In", "4c", 0.0553, 0.25, 0.5802], ["In", "4c", 0.3593, 0.25, 0.7215], ["In", "4c", 0.3792, 0.25, 0.2763]]}}, "values": {"formation_energy_eV_per_atom": -0.542, "energy_above_hull_meV_per_atom": 57, "cohesive_energy_eV_per_atom": 3.48, "band_gap_eV": 0.0, "states_at_fermi_level_per_eV_per_atom": 0.54, "unenhanced_sommerfeld_coefficient_mJ_per_K2_per_mol_of_atoms": 1.27, "density_g_per_cm3": 7.51, "volume_Å3_per_atom": 25.85, "magnetic_order": "none", "dimensions_of_bonding": 3, "is_polar": false, "nearest_neighbours_Å": {"Rh–In": 2.64, "Ba–In": 3.48}, "neighbours": {"Ba": "11 In at 3.48 to 4.03 Å, 2 Rh at 3.49 Å and 2 Ba at 4.05 Å", "Rh": "7 In at 2.64 to 2.86 Å and 2 Ba at 3.49 Å", "In1": "3 Rh (1 at 2.76 and 2 at 2.86 Å), 6 In at 3.01 to 3.36 Å and 3 Ba (2 at 3.48 and 1 at 3.58 Å) [distorted cuboctahedron]", "In2": "2 Rh at 2.83 Å, 6 In (1 at 3.01, 2 at 3.24 and 3 at 3.32 Å) and 4 Ba (2 at 3.56, 1 at 3.79 and 1 at 4.03 Å)", "In3": "2 Rh at 2.64 and 2.69 Å (166° apart), 6 In (2 at 3.24, 2 at 3.32 and 2 at 3.36 Å) and 4 Ba (2 at 3.67, 1 at 3.78 and 1 at 3.91 Å) [distorted cuboctahedron]"}, "lowest_mixture_of_other_formulas": [{"formula": "BaIn2", "space_group": "Imma", "share_of_atoms": 0.6, "formation_energy_eV_per_atom": -0.655, "structure_is_from": "the Materials Project"}, {"formula": "RhIn", "space_group": "Pm-3m", "share_of_atoms": 0.4, "formation_energy_eV_per_atom": -0.515, "structure_is_from": "the Materials Project"}], "energy_above_that_mixture_meV_per_atom": 57}, "notes_on_the_results": {"notes": ["No lower state came from starting with parallel or opposed spins."]}, "run_times": {"relaxation_and_ground_state": ["The learned potential PET-MAD, first guess at the structure, which DFT may not use (20 atoms): 14 s on 4 vCPUs (Intel Xeon).", "r²SCAN single point, 2 runs (20 atoms): 33 s (72 k-points, light settings) and 44 s (16 k-points, spin-polarised) on 4 vCPUs (Intel Xeon).", "r²SCAN single point, 8 runs: from 17 s (20 atoms, 72 k-points, spin-polarised, light settings) to 56 s (20 atoms, 168 k-points) on 16 vCPUs, summing to 4.2 min.", "r²SCAN relaxation (20 atoms, 72 k-points, 5 steps): 19 s on 16 vCPUs (Intel Xeon).", "r²SCAN single point with band energies (20 atoms, 108 k-points, bands at 102 k-points): 18 s on 16 vCPUs (AMD EPYC).", "Together these used 82 vCPU-minutes."]}}